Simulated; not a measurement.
{"formula": "HoAu2", "space_group": "I4/mmm", "property": "electric field gradients and quadrupole couplings", "method": {"name": "r²SCAN", "program": "our DFT code", "known_error": "These runs use's own PAW data, which differ from the ground state's."}, "notes": ["The gradients are for atoms at rest. Vzz is the tensor's principal value of largest size. A coupling is the size of eQVzz/h, for the isotope's tabulated quadrupole moment Q (Stone, IAEA, INDC(NDS)-0833, 2021).", "Spin–orbit coupling is left out, which can move the gradients at and beside Au. In our tests it moved some heavy elements' by next to nothing, and Bi's in Bi₂Se₃ by over half.", "In our tests on five metals of lanthanides with 4f in the core, each relaxed in both codes, our DFT code's and VASP's gradients at atoms other than the lanthanide and Pt differed by up to a quarter, and small ones and their asymmetries by more.", "Any hyperfine field from the 4f moments of Ho is left out.", "The remaining notes are on the crystal's structure and ground state.", "Ho is calculated as trivalent, with its 4f electrons held in the core, so their moment and levels are left out. Its PAW file is pslibrary's, regenerated with an added f projector that was set by agreement with VASP.", "The ground state's values with spin–orbit coupling are our DFT code's without it, plus the changes that VASP finds in r²SCAN, since our DFT code can't add it with our PAW files that hold 4f electrons in the core."], "structure": {"cell": {"a": 3.701, "c": 8.955}, "sites": [["Ho", "2a", 0, 0, 0], ["Au", "4e", 0, 0, 0.3352]], "relaxed_in": "r²SCAN", "starting_structure": "a measured one from the Crystallography Open Database"}, "values": {"sites": {"Ho": {"Vzz_1e21_V_per_m2": null}, "Au": {"Vzz_1e21_V_per_m2": -12.1, "asymmetry": 0.0, "Vzz_axis": "along c (along its bonds to Au and Ho)", "isotope": "197Au", "quadrupole_coupling_size_MHz": 160, "highest_NQR_line_MHz": 79.8}}}, "ground_state": {"method": "r²SCAN", "program": "our DFT code", "energy_above_hull_meV_per_atom": 0, "magnetic_order_without_4f_moments": "none"}, "notes_on_the_results": {"notes": ["In 10²¹ V/m², Vzz comes out as −1.22 (asymmetry 0.00) at Ho. That isn't given as a value, since the 4f electrons are frozen as a round shell, which leaves out their own gradient.", "By Löwdin's projections in our DFT code, Au's d orbitals hold 9.62 electrons, and dxy + dx²−y² − (dxz + dyz)/2 − dz² is +0.02, with z along the axis of Vzz. These counts move charge from anions to cations, so they compare only between sites with like neighbours, and to about 0.03 electron. A positive imbalance makes Vzz more positive, but uneven p orbitals, which aren't counted, often outweigh it.", "The gradient at Au is less sure than the known error says. Those of linear gold(I) were 11 to 38% too small, and those of square-planar gold(III) up to 1.9 mm/s off, most of all where the measured one is near zero."]}, "run_times": {"this_property": ["Our DFT code, r²SCAN single point with electric field gradients (3 atoms, 16,200 k-points): 57 s on 4 vCPUs (Intel Xeon).", "Our DFT code, r²SCAN single point with electric field gradients on a coarser k-mesh as a check (3 atoms, 6,561 k-points): 34 s on 4 vCPUs (Intel Xeon).", "Our DFT code, r²SCAN single point (3 atoms, 3,888 k-points): 16 s on 4 vCPUs (AMD EPYC).", "Together these used 7.1 vCPU-minutes."]}}